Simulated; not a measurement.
{"formula": "KMoO2(AsO4)", "space_group": "Pnma", "property": "lattice thermal conductivity", "of": {"temperature_K": 600}, "method": {"name": "the phonons' Boltzmann equation with three-phonon, four-phonon and isotope scattering, and wave-like tunnelling between branches, on forces from r²SCAN", "program": "The DFT code, phono3py 4.13 and FourPhonon 1.3, with our own scripts for the force constants", "known_error": "In our tests near 300 K, some in PBEsol, crystals that were too anharmonic for this method or had imaginary modes came out at 0.3 to 4 times the measured value."}, "notes": ["An element's sites are numbered in the order in which the structure lists them.", "Wavevectors q are in the reciprocal axes of the conventional cell.", "The remaining notes are on the crystal's structure and ground state.", "In a wide-gap oxide of Ti, V, Nb, Ta, Mo or W, the gap in r²SCAN is typically 0 to 15% below the measured edge of absorption, by our tests."], "caution": "Some of these results are doubtful; see the notes after them.", "values": {"conductivity_W_per_m_K": null}, "structure": {"cell": {"a": 10.782, "b": 6.646, "c": 6.959}, "sites": [["K", "4a", 0, 0, 0], ["Mo", "4c", 0.1602, 0.25, 0.4542], ["As", "4c", 0.3459, 0.25, 0.0418], ["O", "4c", 0.0901, 0.25, 0.6749], ["O", "4c", 0.2062, 0.25, 0.1499], ["O", "4c", 0.3126, 0.25, 0.5161], ["O", "4c", 0.4715, 0.25, 0.1847], ["O", "8d", 0.1488, 0.5432, 0.3972]], "relaxed_in": "r²SCAN", "starting_structure": "a measured one from the Crystallography Open Database"}, "ground_state": {"method": "r²SCAN", "program": "dft", "energy_above_hull_meV_per_atom": 0, "magnetic_order": "none"}, "notes_on_the_results": {"notes": ["The conductivity isn't settled, since at 600 K the calculated widths of its phonons are on average 8.2% of their frequencies, and we trust this perturbation theory only up to 8%. Without four-phonon scattering, whose calculated rates are unsure once they are so high, the mean width would be 5.0%. The fitted force constants give no imaginary phonon.", "The solution itself came to 1.17 W/(m K), as a mean over directions. That and the figures below may be far off, and count as no values. In our tests, crystals that were too anharmonic mostly came out at 0.4 to 0.9 times their measured conductivities, but CuI at 4 times. The force constants were fitted to the forces in 40 randomly displaced supercells, with Born charges found by perturbation theory with r²SCAN.", "By direction, the solution came to 1.05 W/(m K) along a, 1.74 along b and 0.73 along c.", "The heat capacity is 2.71 MJ/(m³ K). In displacements as large as classical thermal motion's, the cubic forces are 21% of the harmonic ones. The strongest bonds set that figure, which says little of a loosely held atom. Over all the modes, most of which carry little heat, the phonons' widths are on average 8.2% of their frequencies, and would be 5.0% without four-phonon scattering. Four-phonon collisions make 32% of the scattering of those that carry the heat.", "Half of the heat is carried by phonons below 78 cm⁻¹, and nine tenths below 367, in a spectrum that reaches 1009 and whose widest gap runs from 523 to 742. Half is carried by free paths of over 1.4 nm, in modes that hold 2.1% of the heat capacity. Half is carried by phonons that are faster than 2.2 km/s, and half by those that live longer than 0.69 ps. These medians follow whichever modes still carry the heat, so more scattering can raise them. Those figures are of the mean over directions. In the worst one, half of the heat is carried by modes that hold 0.26% of the heat capacity, and the carriers' velocities have a median component that way of 1.9 km/s, and their lifetimes a median of 1.5 ps. In the best, those are 3.0%, 1.8 km/s and 0.51 ps.", "By frequency, in steps of 50 cm⁻¹ from zero, the shares of the heat are 29, 32, 10, 6, 3, 5, 5, 5, 1 and 1%, with 4% above 500. By branch, counted from the lowest at each wavevector, the first 6 carry 12, 16, 5, 1, 3 and 3%, and the other 102 together 60%.", "These are the 8 modes with the largest shares of the heat on this mesh of 147 wavevectors, each with its number of equivalent wavevectors, its frequency, speed and lifetime, and their joint share: branch 9 at q = (1/3, 1/7, 1/7), ×8, 78 cm⁻¹, 4.4 km/s, 1.4 ps, 3.6%; branch 2 at q = (0, 1/7, 1/7), ×4, 30 cm⁻¹, 3.0 km/s, 5.6 ps, 2.9%; branch 2 at q = (0, 0, 1/7), ×2, 18 cm⁻¹, 2.6 km/s, 14 ps, 2.9%; branch 2 at q = (0, 1/7, 0), ×2, 24 cm⁻¹, 3.3 km/s, 7.1 ps, 2.6%; branch 3 at q = (0, 0, 1/7), ×2, 29 cm⁻¹, 4.2 km/s, 4.3 ps, 2.3%; branch 9 at q = (1/3, 1/7, 0), ×4, 77 cm⁻¹, 4.5 km/s, 1.3 ps, 2.1%; branch 8 at q = (1/3, 0, 1/7), ×4, 62 cm⁻¹, 3.6 km/s, 1.9 ps, 2.0%; branch 1 at q = (1/3, 0, 1/7), ×4, 34 cm⁻¹, 2.7 km/s, 3.3 ps, 1.9%. The modes nearest Γ also stand for the longer waves that the mesh misses, so their shares, and those of the lowest frequencies, depend on the mesh. The four-phonon rates are sampled at random, so the lifetime and share of a mode that is scattered mostly that way can be far off.", "It would be 28% higher without four-phonon scattering, 1% higher with one isotope of each element, and the same by relaxation times. Tunnelling between modes gives 55% of it, or 0.65 W/(m K), which is left out of the shares of the heat above. Our own correction for the longest sound waves, which phono3py's mesh samples poorly, gives 5% of the conductivity. In grains of 100 nm, whose walls scatter every phonon, it is 1.15 W/(m K), or 98% as much. That includes 0.65 W/(m K) of tunnelling, which was calculated again with the walls' scattering added to the modes' widths. Of the heat in those grains, tunnelling aside, half is carried below 78 cm⁻¹ and nine tenths below 373, and the lowest three branches carry 31%. With tunnelling, the conductivity within such a grain is 1.03 W/(m K) along a, 1.71 along b and 0.69 along c. Tunnelling isn't calculated again for the mean values without four-phonon scattering and with one isotope of each element, but is held at 0.65 W/(m K).", "By the fitted force constants, the lowest optical mode at Γ is 44 cm⁻¹, with 34% of its kinetic energy on K, 31% on Mo and 25% on O (11% on O3); and the lowest mode of the waves that double the cell, at q = (1/2, 0, 0), is 38 cm⁻¹, moving the atoms mostly along c, with 32% of its kinetic energy on O (11% on O5), 29% on Mo, 23% on As and 15% on K. Under 40 cm⁻¹ the fit can be off by tens of cm⁻¹, and can hide a weak instability. A mode can be low because its atoms are heavy, so these shares needn't show which atom is held most loosely.", "At 600 K its phonons are strongly damped. Heat then also shifts their frequencies, which is left out, and can change the value by a third or more.", "A separate calculation of its harmonic spectrum, by frozen waves, found no imaginary mode at its own wavevectors."]}, "run_times": {"this_property": ["Drawing of randomly displaced supercells: 3 s on 4 vCPUs (AMD EPYC).", "r²SCAN single point, 44 runs: from 6 s (108 atoms, 2 k-points) to 67 s (180 atoms, 4 k-points) on 16 vCPUs, summing to 15 min.", "r²SCAN DFPT permittivity and Born charges with their ground state (36 atoms, 24 k-points, further k-points of its own for the field's response): 41 s on 16 vCPUs (Intel Xeon).", "phono3py and FourPhonon, phonon Boltzmann transport with three-phonon scattering and randomly sampled four-phonon processes, after a fit of force constants to given forces (36 atoms, 147 three-phonon q-points): 7.6 min on 16 vCPUs (Intel Xeon).", "Together these used 6.2 vCPU-hours."]}}